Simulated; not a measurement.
{"formula": "BaLa2WO7", "space_group": "P2_1/c", "property": "band gap", "method": {"name": "HSE06, without phonons or spin–orbit coupling, but for the values that name the coupling", "program": "dft"}, "notes": ["HSE06's band edges were sought on its k-mesh, at points where the ground state's bands lie at or near their edges, and where its own levels pointed to a narrower gap. So a place that symmetry doesn't fix is usually taken from those bands, and is only rough.", "The change that spin–orbit coupling makes to the gap is from HSE06 made self-consistent with it.", "Coordinates of k are in the reciprocal axes of the conventional cell."], "values": {"band_gap_eV": 4.44, "gap_type": "indirect, but nearly direct", "valence_top_at": "near k = (0.25, 0, 0.25)", "conduction_bottom_at": "zone-boundary point k = (0.5, 0, 0)", "least_direct_gap_eV": 4.46, "least_direct_gap_at": "near k = (0.4, 0, 0.16)", "band_gap_with_spin_orbit_eV": 4.4, "least_direct_gap_with_spin_orbit_eV": 4.41}, "structure": {"cell": {"a": 8.906, "b": 5.84, "c": 12.881, "beta": 105.07}, "sites": [["Ba", "4e", 0.0176, 0.0174, 0.3654], ["La", "4e", 0.3042, 0.5127, 0.4162], ["La", "4e", 0.4333, 0.0176, 0.6319], ["W", "4e", 0.2182, 0.0264, 0.1616], ["O", "4e", 0.0045, 0.0263, 0.1572], ["O", "4e", 0.1931, 0.2383, 0.0418], ["O", "4e", 0.2051, 0.7305, 0.5692], ["O", "4e", 0.2423, 0.189, 0.7479], ["O", "4e", 0.2648, 0.6457, 0.7927], ["O", "4e", 0.4425, 0.0471, 0.1784], ["O", "4e", 0.4949, 0.2381, 0.4901]], "relaxed_in": "r²SCAN", "starting_structure": "a calculated one from the Materials Project"}, "ground_state": {"method": "r²SCAN", "program": "dft", "energy_above_hull_meV_per_atom": 0, "band_gap_eV": 3.43, "band_gap_with_spin_orbit_eV": 3.39, "magnetic_order": "none"}, "notes_on_the_results": {"notes": ["At their nearest, the two edges' k-points lie 0.19 Å⁻¹ apart.", "The remaining notes are on the crystal's structure and ground state.", "The crystal's relaxation began in space group Pc with 44 atoms in the primitive cell, and ended within 0.03 Å of the higher symmetry of space group P2_1/c."], "on_the_method": {"known_error": "In our tests on 35 oxides of early transition metals to which it gave over 4 eV, HSE06's gap was always wider than the measured one, mostly an edge of absorption, by 1.0 eV on average."}}, "run_times": {"this_property": ["HSE06 single point with band energies (44 atoms, 12 k-points, bands at 8 k-points): 41 s on 32 vCPUs (AMD EPYC).", "HSE06 single point with band energies (44 atoms, 9 k-points, bands at 3 k-points): 63 s on 16 vCPUs (Intel Xeon).", "HSE06+SOC single point with band energies (44 atoms, 9 k-points, bands at 3 k-points): 26 min on 8 vCPUs (AMD EPYC).", "Together these used 4.1 vCPU-hours."]}}